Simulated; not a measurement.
{"formula": "ScZr5Ir6", "space_group": "C2/m", "property": "optical response and colour of a metal", "method": {"name": "r²SCAN", "program": "dft", "known_error": "In our tests on 21 metals, its reflectance near 633 nm missed the measured one by 4 percentage points in the median, but by 19 to 28 in copper, TiN and AuAl₂, and in an earlier test by 38 in VN."}, "notes": ["The spectrum is that of independent particles, without local fields or spin–orbit coupling. The free electrons' damping isn't calculated, but taken as 0.1 eV. The transitions between bands are smeared by 0.1 eV, and their lifetimes, which would smooth peaks and dips, are left out.", "A reflectance is a flat surface's at normal incidence, and the colour is that of its mirror reflection in daylight. They and ε are means over polarisations. The film is free-standing and has that mean ε, and the sunlight is AM1.5G. The sphere is far smaller than the wavelength, and a value for a range is a mean over photon energy.", "The lowest plasmon is taken as the first energy at which ε₁ rises through zero with an ε₂ under 2, or under 5 if that zero is sharp. The strongest peak of energy loss can lie far higher. Over 8 eV ε₁ often grazes zero, so the plasmon can be many eV wide, and another zero could have counted. Its energy hasn't been tested against measurement."], "structure": {"cell": {"a": 14.916, "b": 6.189, "c": 4.771, "beta": 106.57}, "sites": [["Sc", "2a", 0, 0, 0], ["Zr", "2b", 0, 0.5, 0], ["Zr", "4i", 0.1682, 0, 0.6403], ["Zr", "4i", 0.3291, 0, 0.3558], ["Ir", "4h", 0, 0.2514, 0.5], ["Ir", "8j", 0.1581, 0.2501, 0.1131]], "relaxed_in": "r²SCAN", "starting_structure": "a calculated one from the Alexandria database"}, "values": {"unscreened_plasma_energy_of_free_electrons_eV": 4.59, "least_unscreened_plasma_energy_over_polarisations_eV": 3.98, "polarisation_of_plasmon_and_onset": "in the direction in which the crystal conducts best", "lowest_plasmon_eV": 13.41, "interband_onset_eV": null, "reflectance_percent": {"450 nm": 45, "550 nm": 54, "633 nm": 57, "650 nm": 58}, "permittivity_at_633_nm": {"ε1": -2.0, "ε2": 22}, "interband_ε2": {"0.5 eV": 58, "0.75 eV": 42, "1 eV": 31, "1.25 eV": 31, "1.5 eV": 28, "2 eV": 22, "3 eV": 14, "5 eV": 13}, "plasmonic_quality_−ε1/ε2_at_633_nm": 0.09, "colour_CIELAB": {"L*": 78, "a*": 0, "b*": 8, "C*": 8}, "sunlight_absorbed_by_an_opaque_piece_percent": 41, "daylight_through_a_10_nm_film_percent": 23, "width_of_hyperbolic_range_eV": 0.0, "absorption_of_a_small_sphere_in_water_um2_per_um3": {"400 to 700 nm": 14, "700 to 1350 nm": 4.6}, "mean_interband_ε2_from_800_to_2500_nm": 36}, "ground_state": {"method": "r²SCAN", "program": "dft", "energy_above_hull_meV_per_atom": 75, "magnetic_order": "none"}, "notes_on_the_results": {"notes": ["The free electrons' plasma energy is 4.59 eV (5.3 at 28° from c, 4.4 along b and 4.0 at 45° from a). The plasmon is given for light polarised in the direction in which the crystal conducts best. That polarisation's ε₁ first rises through zero at 2.43 eV, but with an ε₂ of 13 that is too damped to count as a plasmon. The lowest zero that is sharp, or has little loss, is the plasmon at 13.41 eV.", "Up to 8 eV, the mean ε₂ of the transitions between bands has a local peak of 19 at 4.2 eV. For light polarised in the direction in which the crystal conducts best, the ε₂ of the transitions between bands is already over 1 at 0.3 eV, the lowest energy that is looked at, so no onset is given. A clear window, in which it stays under 1 just above the plasmon, is looked for only where the plasmon lies under 5 eV.", "At 633 nm, depending on the polarisation, the reflectance runs from 52 to 61%, a contrast of 9 points.", "The absorption of a small sphere of it in water has no strong, clear peak between 0.5 and 5 eV, but rises to 41 μm² per μm³ by 5 eV. The sphere's plasmon needs ε₁ near −3.5 and a small ε₂.", "From 0.86 eV to 1.87 eV, ε₁ is negative for one polarisation and positive for another, and that is the widest of several such stretches. But to count as hyperbolic it has to be larger in size than ε₂ in both, and no such range is 0.05 eV wide. Within that stretch it comes nearest at 1.08 eV, where ε is −30 + 27i at 30° from a and 14 + 33i at 47° from c."]}, "run_times": {"this_property": ["r²SCAN single point with independent-particle optics (12 atoms, 320 k-points, 160-point k-mesh for the optics, 211 bands, k·p interpolation between the k-points): 62 s on 16 vCPUs (AMD EPYC)."]}}